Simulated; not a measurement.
{"formula": "TlMnMoO6", "space_group": "P312", "property": "magnetic ground state among collinear orders", "method": {"name": "r²SCAN+U (U = 1.7 eV on Mn and 2.7 eV on Mo)", "program": "dft", "known_error": "On oxides and halides with a U in our tests, it told rightly whether a magnet has a net moment or is an antiferromagnet in 158 of 184, missed measured ordered moments by 0.3 μB on average, and gave an order to 10 of 11 that really have none. Its competing phases and elements may have used any of our builds. Put on one zero, their energies agreed within 0.13 meV per atom in nine of ten, but about one magnetic run in fifty ended in another state."}, "notes": ["The moments are spins alone, and a site's is that within a sphere whose radius is about 0.4 of its atom's shortest bond.", "The values with spin–orbit coupling rest on a further run, with no atom moved and the spins started along c. All the others leave it out.", "Moments that are too large can reverse the polarisation's sign, as they do in iron."], "caution": "Some of these results are doubtful; see the notes after them.", "values": {"magnetic_order": "ferromagnetic", "kind_of_order_is_decided_in_this_method": false, "net_moment_μB_per_formula_unit": 3.26, "magnetisation_T": 0.34, "site_moments_μB": {"Tl": 0.03, "Mn": 2.7, "Mo": 0.12}, "spin_polarisation_at_fermi_level_percent": -5, "with_spin_orbit": {"sizes_of_spin_moments_μB": {"Mn": 2.71}, "net_spin_moment_μB_per_formula_unit": 3.3}, "without_it_on_the_same_k_points": {"sizes_of_spin_moments_μB": {"Mn": 2.71}, "net_spin_moment_μB_per_formula_unit": 3.3}, "list_of_orders": [{"order": "spins opposed in all of the Mn–Mn pairs at 4.95 Å and none at 5.09 Å", "energy_meV_per_magnetic_atom": -3.7}, {"order": "spins opposed in none of the Mn–Mn pairs at 4.95 Å and 2/3 at 5.09 Å", "energy_meV_per_magnetic_atom": -0.8}, {"order": "spins opposed in half of the Mn–Mn pairs at 4.95 Å and 2/3 at 5.09 Å", "energy_meV_per_magnetic_atom": -0.4}, {"order": "spins opposed in all of the Mn–Mn pairs at 4.95 Å and 2/3 at 5.09 Å", "energy_meV_per_magnetic_atom": 0.0}, {"order": "parallel spins", "energy_meV_per_magnetic_atom": 0}]}, "structure": {"cell": {"a": 5.094, "c": 4.95}, "sites": [["Tl", "1a", 0, 0, 0], ["Mn", "1d", "1/3", "2/3", 0.5], ["Mo", "1f", "2/3", "1/3", 0.5], ["O", "6l", 0.0026, 0.3807, 0.2864]], "relaxed_in": "r²SCAN+U (U = 1.7 eV on Mn and 2.7 eV on Mo)", "starting_structure": "a calculated one from the Alexandria database"}, "ground_state": {"method": "r²SCAN+U", "program": "dft", "energy_above_hull_meV_per_atom": 93}, "notes_on_the_results": {"notes": ["By their coarse meshes of k-points, the list's energies can be several meV off.", "The polarisation is averaged over about 0.1 eV, and is negative since it favours the minority spin.", "The magnetic order is undecided, since the lowest states are too close to rank with confidence. One of them has opposed spins and no net moment, and the values are for another.", "This is the lowest state found from six collinear starts. The list's distances and energies, per Mn, are from rougher runs with fewer k-points, on the structure relaxed from parallel spins. With the full k-points, and relaxed only where that promised a gain, the best other state lies 0.1 meV per Mn higher. The list leaves out the state without moments, which lies at +2828.", "The electrons with a U may settle in several states, and this is the lowest that a search found in this cell.", "The crystal comes out as a metal with its U, which suits insulators: a U favours moments, and an order of charges or orbitals that would open a gap can be missed."]}}